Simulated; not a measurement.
{"formula": "SiC", "space_group": "P6_3mc", "property": "surface energy and band edges", "of": {"face": "(1 0 -1 1)", "terminations": ["half a plane of Si, with C at 0.48 Å beneath it as cut", "half a plane of Si, with C at 0.59 Å and C at 0.80 Å beneath it as cut"]}, "method": {"name": "r²SCAN on a slab", "program": "our DFT code"}, "notes": ["The cut leaves half of one plane on each side, and a face that ends in a whole plane can have very different values.", "The cut breaks 15.6 Si–C (1.88 to 1.89 Å) bonds per nm², for the two new faces together.", "The slab's two sides differ, so its energy and stress are their means, and any pair of numbers is in the order of the terminations.", "The slab is bare and stoichiometric. A learned potential (PET-OMat) chose its cut.", "The remaining notes are on the crystal's structure and ground state.", "A crystal with this formula and space group has been made, but this one began from another, predicted structure, and needn't have the same arrangement of atoms.", "The gap in r²SCAN is typically 20 to 30% too narrow, by our tests."], "caution": "Some of these results are doubtful; see the notes after them.", "values": {"mean_surface_energy_J_per_m2": null, "ionisation_energy_eV": null, "electron_affinity_eV": null}, "structure": {"cell": {"a": 3.078, "c": 10.076}, "sites": [["Si", "2a", 0, 0, 0], ["Si", "2b", "1/3", "2/3", 0.25], ["C", "2a", 0, 0, 0.1874], ["C", "2b", "1/3", "2/3", 0.4381]], "relaxed_in": "r²SCAN", "starting_structure": "a calculated one from the Alexandria database", "slab": {"atoms": 96, "thickness_A": 15.5, "surface_cell": {"a": 6.16, "b": 10.54, "gamma": 81.6}}}, "ground_state": {"method": "r²SCAN", "program": "our DFT code", "energy_above_hull_meV_per_atom": 0, "magnetic_order": "none"}, "notes_on_the_results": {"notes": ["As cut, the slab has an electric field inside, from a polar cut or from charge that passes between its sides, and it wasn't relaxed. Another termination of this face needn't have one. Such a field tilts a slab's levels, and makes its energy depend on its thickness. So its figures are unreliable, and none is given as a value.", "The remaining notes are on the crystal's structure and ground state.", "Another structure of this formula is level with the crystal within the error of its estimate. The estimate rests on a stored DFT result in VASP's r²SCAN, shifted by a fit to the scale of our DFT code's r²SCAN. Only the shift depends on a structure that a learned potential relaxed."], "on_the_method": {"known_error": "None applies, since it gives no value."}}, "run_times": {"this_property": ["The learned potential PET-OMat, first guess at the structure, which DFT may not use (8 atoms): 12 s on 4 vCPUs (AMD EPYC).", "The learned potential PET-OMat, screening and relaxations of candidate slabs, 5 runs (at most 128 atoms): from 30 s (1 face) to 6.2 min (14 faces) on 16 vCPUs (AMD EPYC), summing to 11 min.", "Our DFT code, r²SCAN relaxation in a fixed cell, 4 runs (cell with vacuum): from 32 s (32 atoms, 12 k-points, 5 steps) to 71 s (88 atoms, 8 k-points, 4 steps) on 16 vCPUs (AMD EPYC), summing to 3.1 min.", "Our DFT code, r²SCAN single point, 14 runs: from 1 s (8 atoms, 147 k-points) to 68 s (8 atoms, 2,808 k-points) on 4 vCPUs (AMD EPYC), summing to 4.0 min.", "Our DFT code, r²SCAN single point, 12 runs: from 12 s (24 atoms, 324 k-points, cell with vacuum) to 5.8 min (96 atoms, 54 k-points, cell with vacuum) on 16 vCPUs (AMD EPYC), summing to 17 min.", "Our DFT code, r²SCAN single point with band energies, 2 runs (cell with vacuum): 69 s (48 atoms, 30 k-points, bands at 23 k-points) and 73 s (88 atoms, 8 k-points, bands at 18 k-points) on 16 vCPUs.", "Our DFT code, r²SCAN single point with band energies, 2 runs (8 atoms, bands at 1 k-point): 2 s (192 k-points) and 2 s (98 k-points) on 4 vCPUs (AMD EPYC).", "Our DFT code, HSE06 single point, 3 runs: from 10 s (8 atoms, 192 k-points) to 6.9 min (56 atoms, 6 k-points, cell with vacuum) on 16 vCPUs, summing to 10 min.", "Together these used 12 vCPU-hours.", "These runs were for 7 cuts of its faces together."]}}